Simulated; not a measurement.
{"formula": "YPdSb2", "space_group": "P4/nmm", "property": "relaxed structure and formation energy", "method": {"name": "r²SCAN", "program": "dft", "known_error": "On compounds other than oxides and halides in our tests, it missed measured formation enthalpies by 0.06 eV per atom and volumes by 1.6% on average. Its competing phases and elements may have used any of our builds. Put on one zero, their energies agreed within 0.13 meV per atom in nine of ten, but about one magnetic run in fifty ended in another state."}, "notes": ["A learned potential took the relaxation's first steps, and DFT finished it. No distortion of lower symmetry was looked for, except any that an order of spins or orbitals brings, so the crystal may be unstable against one.", "The values with spin–orbit coupling rest on a further run, with no atom moved. All the others leave it out.", "The hull is built from a list of measured and predicted phases of these elements, in the same method. Most of those were relaxed by a learned potential and then loosely by DFT, which in a few left the potential's cell as it was.", "In our tests the cohesive energies of 22 transition metals missed by 0.4 eV per atom on average, and a compound carries its elements' errors in proportion.", "The states at the Fermi level are averaged over about 0.1 eV.", "A label such as Sb1 counts that element's sites, in the structure's order.", "The formation energy is relative to hcp Y (ferromagnetic in r²SCAN, unlike the real metal; the moments lower that metal by about 40 meV per Y atom), fcc Pd (ferromagnetic in r²SCAN, unlike the real metal; the moments lower that metal by about 10 meV per Pd atom) and rhombohedral Sb.", "Our list of phases has no other structure of this formula, so none was compared."], "values": {"formation_energy_eV_per_atom": -0.873, "energy_above_hull_meV_per_atom": 73, "cohesive_energy_eV_per_atom": 4.2, "band_gap_eV": 0.0, "states_at_fermi_level_per_eV_per_atom": 0.54, "unenhanced_sommerfeld_coefficient_mJ_per_K2_per_mol_of_atoms": 1.27, "density_g_per_cm3": 7.74, "volume_Å3_per_atom": 23.53, "magnetic_order": "none", "formation_energy_with_spin_orbit_eV_per_atom": -0.87, "band_gap_with_spin_orbit_eV": 0.0, "states_at_fermi_level_with_spin_orbit_per_eV_per_atom": 0.55, "dimensions_of_bonding": 3, "is_polar": false, "nearest_neighbours_Å": {"Pd–Sb": 2.69, "Sb–Sb": 3.13, "Y–Sb": 3.25}, "neighbours": {"Y": "8 Sb (4 at 3.25 and 4 at 3.28 Å) and 4 Pd at 3.26 Å [distorted cuboctahedron; 1 more Sb at 3.92 Å]", "Pd": "4 Sb at 2.69 Å, 4 Pd at 3.13 Å and 4 Y at 3.26 Å", "Sb1": "4 Sb at 3.13 Å and 4 Y at 3.28 Å", "Sb2": "4 Pd at 2.69 Å and 4 Y at 3.25 Å"}, "lowest_mixture_of_other_formulas": [{"formula": "PdSb2", "space_group": "Pa-3", "share_of_atoms": 0.375, "formation_energy_eV_per_atom": -0.344, "structure_is_from": "the Materials Project"}, {"formula": "YPdSb", "space_group": "F-43m", "share_of_atoms": 0.375, "formation_energy_eV_per_atom": -1.244, "structure_is_from": "the Materials Project"}, {"formula": "YSb", "space_group": "Fm-3m", "share_of_atoms": 0.25, "formation_energy_eV_per_atom": -1.399, "structure_is_from": "the Materials Project"}], "energy_above_that_mixture_meV_per_atom": 73}, "structure": {"origin_choice": 2, "cell": {"a": 4.426, "c": 9.611}, "sites": [["Y", "2c", 0.25, 0.25, 0.2486], ["Pd", "2a", 0.75, 0.25, 0], ["Sb", "2b", 0.75, 0.25, 0.5], ["Sb", "2c", 0.25, 0.25, 0.8407]], "relaxed_in": "r²SCAN", "before_relaxation": {"source": "a calculated one from the Alexandria database", "space_group": "P4/nmm", "origin_choice": 2, "cell": {"a": 4.468, "c": 9.514}, "sites": [["Y", "2c", 0.25, 0.25, 0.2457], ["Pd", "2a", 0.75, 0.25, 0], ["Sb", "2b", 0.75, 0.25, 0.5], ["Sb", "2c", 0.25, 0.25, 0.8367]]}}, "notes_on_the_results": {"notes": ["The relaxed crystal is itself among the listed phases, one built by analogy with a form of TbPdSb₂.", "No lower state came from starting with parallel or opposed spins."]}, "run_times": {"relaxation_and_ground_state": ["The learned potential PET-MAD, first guess at the structure, which DFT may not use (8 atoms): 15 s on 4 vCPUs (AMD EPYC).", "r²SCAN single point, 10 runs: from 7 s (8 atoms, 200 k-points, light settings) to 26 s (16 atoms, 98 k-points, spin-polarised, light settings) on 4 vCPUs (AMD EPYC), summing to 2.2 min.", "r²SCAN single point, 2 runs (16 atoms, spin-polarised, light settings): 11 s (100 k-points) and 18 s (96 k-points) on 16 vCPUs (AMD EPYC).", "r²SCAN relaxation (8 atoms, 196 k-points, 6 steps): 18 s on 4 vCPUs (AMD EPYC).", "r²SCAN single point with band energies (8 atoms, 256 k-points, bands at 126 k-points): 15 s on 4 vCPUs (AMD EPYC).", "r²SCAN single point with density of states (8 atoms, 147 k-points, 1,176-point k-mesh for the density of states): 15 s on 4 vCPUs (AMD EPYC).", "r²SCAN+SOC single point with density of states (8 atoms, 147 k-points, 1,176-point k-mesh for the density of states): 25 s on 16 vCPUs (AMD EPYC).", "Together these used 27 vCPU-minutes."]}}